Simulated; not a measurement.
{"formula": "CsGdZnTe3", "space_group": "Cmcm", "property": "refractive index and optical absorption", "method": {"name": "r²SCAN+rVV10 by independent particles, moved to HSE06's gap, without excitons, local fields, phonons or spin–orbit coupling", "program": "dft", "known_error": "We have no test on magnets, and in our tests on 54 other crystals with direct gaps over 1.2 eV, it missed the refractive index measured below the gap by 3% on average."}, "notes": ["In a magnet one shift for all transitions is crude, and those within an ion's own shell, which colour many such crystals, are missing. If p, d or f levels of Te form a band edge, spin–orbit coupling mixes them, which can brighten a weak or forbidden transition, though not one that parity forbids, and can shrink the spread between polarisations. r²SCAN+rVV10 misplaces the f levels of Gd, so the transitions from or to them are unreliable.", "The onsets share the error of HSE06's gap. In our tests on 150 semiconductors to which it gave 1 to 4 eV, HSE06 missed the measured gap by 0.3 eV on average, and was up to about 1 eV too narrow in ionic ones.", "The remaining notes are on the crystal's structure and ground state.", "The gap in r²SCAN+rVV10 is typically 20 to 30% too narrow, by our tests.", "With spin–orbit coupling a gap in r²SCAN+rVV10 is usually too narrow, so it needn't be nearer the real one than the gap without.", "r²SCAN+rVV10 can choose the wrong magnetic order, or give one to a crystal that really has none."], "caution": "Some of these results are doubtful; see the notes after them.", "values": {"refractive_index_at_long_wavelengths": 2.54, "electronic_permittivity": 6.46, "refractive_index_at_589_nm": 2.85, "refractive_index_at_589_nm_by_polarisation": {"along a": 2.97, "along b": 2.65, "along c": 2.92}, "birefringence_at_long_wavelengths": 0.173, "birefringence_at_589_nm": 0.323, "abbe_number": null, "onset_of_direct_absorption_at_1_per_μm_eV": 2.31, "onset_above_band_gap_eV": 0.19, "onset_of_direct_absorption_at_10_per_μm_eV": 2.75, "direct_absorption_at_589_nm_per_μm": 0, "efficiency_of_an_ideal_solar_cell_0.5_μm_thick_by_direct_absorption_percent": 15.0}, "structure": {"cell": {"a": 4.413, "b": 16.711, "c": 11.714}, "sites": [["Cs", "4c", 0, 0.2563, 0.25], ["Gd", "4a", 0, 0, 0], ["Zn", "4c", 0, 0.5403, 0.25], ["Te", "4c", 0, 0.9419, 0.25], ["Te", "8f", 0, 0.376, 0.5592]], "relaxed_in": "r²SCAN+rVV10", "starting_structure": "a measured one from the Crystallography Open Database"}, "measured": ["The measured optical gap is 2.13 eV, at an unstated temperature, by optical absorption, on a single crystal, taken here to be of the form with space group Cmcm (Yao et al., Inorganic Chemistry, 2004).", "A measured optical gap includes the effect of vibrations, which usually narrow it, by as much as 1 eV in the widest gaps. The exciton's binding lowers it too, and only some calculations include that. It can lie above a calculated one where the gap is indirect or forbidden, or where it is read from a Tauc plot, which depends on the kind of transition that is assumed."], "ground_state": {"method": "r²SCAN+rVV10", "program": "dft", "energy_above_hull_meV_per_atom": 0, "magnetic_order": "antiferromagnetic"}, "notes_on_the_results": {"notes": ["Every transition is moved up by 0.36 eV, which makes the least direct gap 2.15 eV, as in HSE06. The band gap in HSE06 is 2.11 eV, and without phonons nothing is absorbed between the two.", "The transition across r²SCAN+rVV10's least direct gap is forbidden or nearly so: its Kane energy 2|p|²/m is under 0.01 eV. The first transition at that point whose mean Kane energy is 1 eV or more lies 0.37 eV higher.", "Some polarisation reaches 1 per μm at 2.25 eV, and at 2.51 eV all of them do, a spread of 0.27 eV. By axis, it is first reached at 2.25 eV along a, 2.51 eV along b and 2.37 eV along c.", "Up to 9 eV, the mean ε₂, smoothed, has peaks of 8.7 at 3.8 eV and 8.9 at 6.3 eV.", "The mean index rises by 0.3750 from 656 to 486 nm, for an Abbe number of 4.9, which doesn't count, since the crystal absorbs at or near those wavelengths.", "Sunlight (AM1.5G) offers 12.2 mA/cm² above the band gap of 2.11 eV, of which a film 500 nm thick on a mirror, with no reflection at its front, absorbs 9.0. With only the radiative loss of a perfect absorber with that gap, a film's efficiency would be 15.0%.", "Spin–orbit coupling, which is left out, narrows the band gap by an estimated 0.24 eV, and may move the onsets by as much. The absorption at 589 nm could then be much stronger.", "The remaining notes are on the crystal's structure and ground state.", "The ground state's band edges weren't searched for again with spin–orbit coupling, so its gap with that may be too wide."]}, "run_times": {"this_property": ["HSE06 single point with band energies (24 atoms, 8 k-points, bands at 4 k-points, spin-polarised): 2.2 min on 32 vCPUs (AMD EPYC).", "PBEsol+U single point (24 atoms, 4 k-points, spin-polarised): 22 s on 4 vCPUs (Intel Xeon).", "HSE06 single point (24 atoms, 8 k-points, spin-polarised): 4.2 min on 32 vCPUs (AMD EPYC).", "r²SCAN+rVV10 single point with independent-particle optics, 2 runs (24 atoms, 72 k-points, spin-polarised): 1.9 min (1 k-point for the optics, 97 empty bands) and 89 min (194 empty bands) on 16 vCPUs (AMD EPYC).", "Together these used 28 vCPU-hours."]}}